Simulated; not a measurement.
{"formula": "C6H12BO4N2Br", "space_group": "P1", "property": "spin–orbit splittings at the band edges", "method": {"name": "r²SCAN with spin–orbit coupling", "program": "dft", "known_error": "In our tests on 11 semiconductors with no atom heavier than tellurium, r²SCAN's split-off energies were typically 5% under the measured ones (in Carrier and Wei, arXiv:cond-mat/0403409), while its gaps are usually too narrow, and its spin splittings have had only one test against measurement (Sakano et al., arXiv:1205.3005)."}, "notes": ["The bands, and so the gap, were made self-consistent with spin–orbit coupling, with no atom moved.", "Coordinates of k are in the reciprocal axes of the conventional cell.", "The remaining notes are on the crystal's structure and ground state.", "In a crystal of molecules, the gap in r²SCAN+rVV10 was typically 35 to 45% narrower than by G₀W₀ in our tests."], "structure": {"cell": {"a": 5.481, "b": 5.816, "c": 9.505, "alpha": 97.62, "beta": 97.68, "gamma": 115.65}, "sites": [["C", "1a", 0, 0, 0], ["C", "1a", 0.0047, 0.4074, 0.9325], ["C", "1a", 0.1747, 0.2993, 0.521], ["C", "1a", 0.2023, 0.0967, 0.5983], ["C", "1a", 0.378, 0.9857, 0.5371], ["C", "1a", 0.855, 0.1698, 0.9927], ["H", "1a", 0.0232, 0.9346, 0.8922], ["H", "1a", -0.0039, 0.9352, 0.5912], ["H", "1a", 0.0619, 0.3825, 0.5779], ["H", "1a", 0.0601, 0.2109, 0.4088], ["H", "1a", 0.2047, 0.1089, 0.0721], ["H", "1a", 0.1447, 0.8175, 0.3367], ["H", "1a", 0.351, 0.743, 0.9406], ["H", "1a", 0.37, 0.5685, 0.076], ["H", "1a", 0.3792, 0.453, 0.521], ["H", "1a", 0.4548, 0.7901, 0.3698], ["H", "1a", 0.8286, 0.2356, 0.1009], ["H", "1a", 0.8781, 0.8323, 0.0438], ["B", "1a", 0.5796, 0.1672, 0.7782], ["O", "1a", 0.342, 0.2057, 0.7452], ["O", "1a", 0.5854, 1.0194, 0.6333], ["O", "1a", 0.5921, 0.0389, 0.8955], ["O", "1a", 0.8554, 0.4157, 0.8187], ["N", "1a", 0.2543, 0.5883, 0.9884], ["N", "1a", 0.3316, 0.8695, 0.4032], ["Br", "1a", 0.6654, 0.5607, 0.2687]], "relaxed_in": "r²SCAN+rVV10", "starting_structure": "a measured one from the Crystallography Open Database"}, "values": {"r²SCAN_gap_without_the_coupling_eV": 4.47, "r²SCAN_gap_with_the_coupling_eV": 4.35, "valence_top_at": "near k = (0.25, −0.42, 0.08)", "conduction_bottom_at": "zone-boundary point k = (0, 0, 0.5)", "valence_spin_splitting_meV": 95, "conduction_spin_splitting_meV": 0, "conduction_spin_splitting_coefficient_α_eV_Å": "under 0.05"}, "ground_state": {"method": "r²SCAN+rVV10", "program": "dft", "energy_above_hull_meV_per_atom": 152, "magnetic_order": "none"}, "notes_on_the_results": {"notes": ["Without the coupling, neither edge is a threefold level that lies clear of the other bands, so no split-off energy is given.", "Spins at the valence edge: the band's two branches lie 95 meV apart, with their spins roughly along [2 0 1]. The edge is a valley away from the k-points at which time reversal makes them meet, so it has no linear coefficient. Of such points the band comes nearest to the edge at the zone-boundary point k = (0.5, 0, −0.5), 28 meV lower, near which its branches part by 2αk, with α of 0.06 eV Å roughly along [3 −3 −1], under 0.05 roughly along [1 1 0], and next to nothing at right angles to both.", "Spins at the conduction edge: the band's two branches lie within 1 meV of each other. Near the zone-boundary point k = (0, 0, 0.5) they have no splitting that is linear in k, or one with a coefficient under 0.05 eV Å.", "The remaining notes are on the crystal's structure and ground state.", "Its volume ends 6% smaller than in the measured structure from which it began. The calculation leaves out thermal and zero-point expansion."]}, "run_times": {"this_property": ["r²SCAN single point (26 atoms, 40 k-points): 18 s on 4 vCPUs (AMD EPYC).", "r²SCAN single point (26 atoms, 168 k-points): 17 s on 16 vCPUs (AMD EPYC).", "r²SCAN single point with band energies, 2 runs (26 atoms, 40 k-points): 7 s (bands at 37 k-points) and 15 s (bands at 139 k-points) on 16 vCPUs (AMD EPYC).", "r²SCAN+SOC single point with band energies (26 atoms, 40 k-points, with a search for the band edges over many further k-points): 47 s on 16 vCPUs (AMD EPYC).", "Together these used 24 vCPU-minutes."]}}